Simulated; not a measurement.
{"formula": "ScBe5", "space_group": "P6/mmm", "property": "plasma frequency and Fermi velocity", "method": {"name": "r²SCAN", "program": "The DFT code and BoltzTraP2 26.3.1", "known_error": "In our tests on 28 metals, its plasma frequencies missed the measured ones by 13% in the median and were mostly too high, most of all in the magnets Fe and FeSn, at 1.7 and 2.6 times the measured."}, "notes": ["BoltzTraP2 interpolated the bands from 270 irreducible k-points. The sums over the Fermi surface are at 300 K, without spin–orbit coupling. The plasma frequency is Drude's, unscreened. All electrons are taken to have one mean free path λ, which isn't calculated. Correlations that make electrons heavier are left out."], "structure": {"cell": {"a": 4.533, "c": 3.508}, "sites": [["Sc", "1a", 0, 0, 0], ["Be", "2c", "1/3", "2/3", 0], ["Be", "3g", 0.5, 0, 0.5]], "relaxed_in": "r²SCAN", "starting_structure": "a calculated one from the Materials Project"}, "values": {"plasma_frequency_eV": 5.36, "rms_fermi_velocity_1e5_m_per_s": 6.92, "resistivity_times_mean_free_path_1e-16_ohm_m2": 12.1, "lowest_plasma_frequency_eV": 5.26, "highest_plasma_frequency_eV": 5.54, "resistivity_times_mean_free_path_along_best_axis_1e-16_ohm_m2": 11.6, "resistivity_times_mean_free_path_along_worst_axis_1e-16_ohm_m2": 12.4}, "ground_state": {"method": "r²SCAN", "program": "dft", "energy_above_hull_meV_per_atom": 0, "magnetic_order": "none"}, "notes_on_the_results": {"notes": ["The plasma frequency is 5.26 eV in the ab plane and 5.54 along c, with a root mean square of 5.36. On their own k-mesh, these sums have 0.24 states per eV and atom at the Fermi level.", "The resistivity times λ is 12.4 × 10⁻¹⁶ Ω m² in the ab plane and 11.6 along c, with a harmonic mean of 12.1."]}, "run_times": {"this_property": ["r²SCAN single point with band energies, 3 runs (6 atoms, 891 k-points): from 7 s (bands at 98 k-points) to 9 s (bands at 320 k-points) on 4 vCPUs (AMD EPYC), summing to 23 s.", "BoltzTraP2, band interpolation and Boltzmann transport, 2 runs (6 atoms, 5 bands): 9 s (270 irreducible k-points) and 10 s (98 irreducible k-points) on 4 vCPUs (Intel Xeon).", "Together these used 2.8 vCPU-minutes."]}}